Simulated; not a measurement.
{"formula": "Sr2LaTaO6", "space_group": "P2_1/c", "property": "infrared spectrum", "method": {"name": "r²SCAN, from the harmonic vibrations at Γ and the Born charges", "program": "dft", "known_error": "In our tests of r²SCAN on 200 measured infrared and Raman lines of 41 crystals, half of the frequencies were within 1.6% and nine in ten within 7%, soft ones worst, but no intensity was compared with a measurement."}, "notes": ["By symmetry, the optical modes are 12Ag + 12Bg, seen in Raman spectra alone; and 17Au + 16Bu, seen in infrared spectra alone.", "Only a few kinds of bond are examined in naming a mode's motion, so it may also stretch others.", "The lines are at their harmonic, transverse frequencies. Stability away from Γ wasn't calculated. Intensities are areas, averaged over directions and for a mole of the formula as it's written. A relative one has the largest as 100, and is null where symmetry forbids the line. Brackets give the direction of the field that is absorbed. Only the main shares of the kinetic energy are given.", "The values leave out spin–orbit coupling.", "The remaining notes are on the crystal's structure and ground state.", "In a wide-gap oxide of Ti, V, Nb, Ta, Mo or W, the gap in r²SCAN is typically 0 to 15% below the measured edge of absorption, by our tests."], "caution": "Some of these results are doubtful; see the notes after them.", "values": {"infrared_active_lines": 33, "strongest_line_cm-1": 256, "its_intensity_km_per_mol": 1538, "total_intensity_km_per_mol": 11425, "highest_polar_longitudinal_frequency_cm-1": 666, "lines": [{"frequency_cm-1": 74, "symmetry": "Au (∥ b)", "relative_intensity": 0, "raman_active": false, "kinetic_energy": "Ta 40%, Sr 23%, O 21%", "motion": "shifts TaO₆ groups"}, {"frequency_cm-1": 75, "symmetry": "Bu (⊥ b)", "relative_intensity": 12, "raman_active": false, "kinetic_energy": "La 38%, O 27%, Sr 19%"}, {"frequency_cm-1": 81, "symmetry": "Au (∥ b)", "relative_intensity": 3, "raman_active": false, "kinetic_energy": "Sr 42%, La 41%"}, {"frequency_cm-1": 92, "symmetry": "Bu (⊥ b)", "relative_intensity": 4, "raman_active": false, "kinetic_energy": "Sr 49%, Ta 29%"}, {"frequency_cm-1": 96, "symmetry": "Au (∥ b)", "relative_intensity": 0, "raman_active": false, "kinetic_energy": "La 42%, Ta 40%"}, {"frequency_cm-1": 102, "symmetry": "Ag", "relative_intensity": null, "raman_active": true, "kinetic_energy": "Sr 83%, O 17%"}, {"frequency_cm-1": 106, "symmetry": "Bu (⊥ b)", "relative_intensity": 16, "raman_active": false, "kinetic_energy": "Sr 38%, Ta 24%, La 22%"}, {"frequency_cm-1": 111, "symmetry": "Ag", "relative_intensity": null, "raman_active": true, "kinetic_energy": "Sr 51%, O 49%"}, {"frequency_cm-1": 111, "symmetry": "Bg", "relative_intensity": null, "raman_active": true, "kinetic_energy": "Sr 75%, O 25%"}, {"frequency_cm-1": 113, "symmetry": "Au (∥ b)", "relative_intensity": 0, "raman_active": false, "kinetic_energy": "Sr 68%, La 18%"}, {"frequency_cm-1": 124, "symmetry": "Ag", "relative_intensity": null, "raman_active": true, "kinetic_energy": "Sr 96%"}, {"frequency_cm-1": 137, "symmetry": "Bg", "relative_intensity": null, "raman_active": true, "kinetic_energy": "Sr 81%, O 19%"}, {"frequency_cm-1": 138, "symmetry": "Bu (⊥ b)", "relative_intensity": 9, "raman_active": false, "kinetic_energy": "Sr 54%, O 18%, Ta 18%"}, {"frequency_cm-1": 139, "symmetry": "Au (∥ b)", "relative_intensity": 23, "raman_active": false, "kinetic_energy": "La 35%, O 32%, Ta 24%"}, {"frequency_cm-1": 146, "symmetry": "Au (∥ b)", "relative_intensity": 0, "raman_active": false, "kinetic_energy": "Sr 63%, La 22%"}, {"frequency_cm-1": 148, "symmetry": "Bg", "relative_intensity": null, "raman_active": true, "kinetic_energy": "Sr 93%"}, {"frequency_cm-1": 149, "symmetry": "Bu (⊥ b)", "relative_intensity": 35, "raman_active": false, "kinetic_energy": "La 63%, O 18%"}, {"frequency_cm-1": 156, "symmetry": "Bu (⊥ b)", "relative_intensity": 49, "raman_active": false, "kinetic_energy": "La 57%, O 28%"}, {"frequency_cm-1": 164, "symmetry": "Bg", "relative_intensity": null, "raman_active": true, "kinetic_energy": "O 68%, Sr 32%", "motion": "turns TaO₆ groups"}, {"frequency_cm-1": 167, "symmetry": "Au (∥ b)", "relative_intensity": 0, "raman_active": false, "kinetic_energy": "O 62%, La 19%"}, {"frequency_cm-1": 174, "symmetry": "Au (∥ b)", "relative_intensity": 17, "raman_active": false, "kinetic_energy": "La 46%, Ta 26%, O 23%"}, {"frequency_cm-1": 185, "symmetry": "Ag", "relative_intensity": null, "raman_active": true, "kinetic_energy": "Sr 50%, O 50%"}, {"frequency_cm-1": 189, "symmetry": "Bu (⊥ b)", "relative_intensity": 4, "raman_active": false, "kinetic_energy": "Sr 34%, La 26%, O 22%"}, {"frequency_cm-1": 195, "symmetry": "Bg", "relative_intensity": null, "raman_active": true, "kinetic_energy": "O 95%", "motion": "turns TaO₆ groups"}, {"frequency_cm-1": 205, "symmetry": "Ag", "relative_intensity": null, "raman_active": true, "kinetic_energy": "O 83%, Sr 17%", "motion": "turns TaO₆ groups"}, {"frequency_cm-1": 210, "symmetry": "Au (∥ b)", "relative_intensity": 2, "raman_active": false, "kinetic_energy": "O 66%", "motion": "bends TaO₆ groups"}, {"frequency_cm-1": 227, "symmetry": "Bu (⊥ b)", "relative_intensity": 18, "raman_active": false, "kinetic_energy": "O 65%, Ta 25%", "motion": "bends TaO₆ groups"}, {"frequency_cm-1": 233, "symmetry": "Au (∥ b)", "relative_intensity": 14, "raman_active": false, "kinetic_energy": "O 74%", "motion": "bends TaO₆ groups"}, {"frequency_cm-1": 233, "symmetry": "Bu (⊥ b)", "relative_intensity": 12, "raman_active": false, "kinetic_energy": "O 56%, Ta 30%", "motion": "bends TaO₆ groups"}, {"frequency_cm-1": 251, "symmetry": "Bg", "relative_intensity": null, "raman_active": true, "kinetic_energy": "O 90%", "motion": "turns TaO₆ groups"}, {"frequency_cm-1": 256, "symmetry": "Au (∥ b)", "relative_intensity": 100, "raman_active": false, "kinetic_energy": "O 64%, Ta 26%", "motion": "bends TaO₆ groups"}, {"frequency_cm-1": 278, "symmetry": "Au (∥ b)", "relative_intensity": 5, "raman_active": false, "kinetic_energy": "O 74%, Ta 15%", "motion": "bends TaO₆ groups"}, {"frequency_cm-1": 283, "symmetry": "Ag", "relative_intensity": null, "raman_active": true, "kinetic_energy": "O 98%", "motion": "turns TaO₆ groups"}, {"frequency_cm-1": 290, "symmetry": "Bu (⊥ b)", "relative_intensity": 52, "raman_active": false, "kinetic_energy": "O 67%, Ta 20%", "motion": "bends TaO₆ groups"}, {"frequency_cm-1": 293, "symmetry": "Bu (⊥ b)", "relative_intensity": 90, "raman_active": false, "kinetic_energy": "O 70%, Ta 20%", "motion": "bends TaO₆ groups"}, {"frequency_cm-1": 312, "symmetry": "Bu (⊥ b)", "relative_intensity": 41, "raman_active": false, "kinetic_energy": "O 87%", "motion": "bends TaO₆ groups"}, {"frequency_cm-1": 338, "symmetry": "Au (∥ b)", "relative_intensity": 4, "raman_active": false, "kinetic_energy": "O 74%, Ta 18%", "motion": "bends TaO₆ groups"}, {"frequency_cm-1": 340, "symmetry": "Bu (⊥ b)", "relative_intensity": 10, "raman_active": false, "kinetic_energy": "O 83%", "motion": "bends TaO₆ groups"}, {"frequency_cm-1": 358, "symmetry": "Ag", "relative_intensity": null, "raman_active": true, "kinetic_energy": "O 99%", "motion": "bends TaO₆ groups"}, {"frequency_cm-1": 386, "symmetry": "Bg", "relative_intensity": null, "raman_active": true, "kinetic_energy": "O 99%", "motion": "bends TaO₆ groups"}, {"frequency_cm-1": 403, "symmetry": "Bg", "relative_intensity": null, "raman_active": true, "kinetic_energy": "O 99%", "motion": "bends TaO₆ groups"}, {"frequency_cm-1": 406, "symmetry": "Ag", "relative_intensity": null, "raman_active": true, "kinetic_energy": "O 100%", "motion": "bends TaO₆ groups"}, {"frequency_cm-1": 411, "symmetry": "Ag", "relative_intensity": null, "raman_active": true, "kinetic_energy": "O 100%", "motion": "bends TaO₆ groups"}, {"frequency_cm-1": 413, "symmetry": "Au (∥ b)", "relative_intensity": 0, "raman_active": false, "kinetic_energy": "O 88%", "motion": "bends TaO₆ groups"}, {"frequency_cm-1": 439, "symmetry": "Bg", "relative_intensity": null, "raman_active": true, "kinetic_energy": "O 100%", "motion": "bends TaO₆ groups"}, {"frequency_cm-1": 452, "symmetry": "Bu (⊥ b)", "relative_intensity": 28, "raman_active": false, "kinetic_energy": "O 99%", "motion": "stretches Ta–O antisymmetrically"}, {"frequency_cm-1": 456, "symmetry": "Au (∥ b)", "relative_intensity": 22, "raman_active": false, "kinetic_energy": "O 96%", "motion": "stretches Ta–O antisymmetrically"}, {"frequency_cm-1": 459, "symmetry": "Au (∥ b)", "relative_intensity": 60, "raman_active": false, "kinetic_energy": "O 99%", "motion": "stretches Ta–O antisymmetrically"}, {"frequency_cm-1": 467, "symmetry": "Bu (⊥ b)", "relative_intensity": 48, "raman_active": false, "kinetic_energy": "O 99%", "motion": "stretches Ta–O antisymmetrically"}, {"frequency_cm-1": 482, "symmetry": "Bu (⊥ b)", "relative_intensity": 60, "raman_active": false, "kinetic_energy": "O 99%", "motion": "stretches Ta–O antisymmetrically"}, {"frequency_cm-1": 490, "symmetry": "Au (∥ b)", "relative_intensity": 3, "raman_active": false, "kinetic_energy": "O 95%", "motion": "stretches Ta–O antisymmetrically"}, {"frequency_cm-1": 516, "symmetry": "Ag", "relative_intensity": null, "raman_active": true, "kinetic_energy": "O 100%", "motion": "stretches Ta–O antisymmetrically"}, {"frequency_cm-1": 530, "symmetry": "Bg", "relative_intensity": null, "raman_active": true, "kinetic_energy": "O 100%", "motion": "stretches Ta–O antisymmetrically"}, {"frequency_cm-1": 532, "symmetry": "Ag", "relative_intensity": null, "raman_active": true, "kinetic_energy": "O 100%", "motion": "stretches Ta–O antisymmetrically"}, {"frequency_cm-1": 657, "symmetry": "Bg", "relative_intensity": null, "raman_active": true, "kinetic_energy": "O 99%", "motion": "stretches Ta–O antisymmetrically"}, {"frequency_cm-1": 756, "symmetry": "Bg", "relative_intensity": null, "raman_active": true, "kinetic_energy": "O 100%", "motion": "stretches Ta–O symmetrically"}, {"frequency_cm-1": 766, "symmetry": "Ag", "relative_intensity": null, "raman_active": true, "kinetic_energy": "O 100%", "motion": "stretches Ta–O symmetrically"}]}, "structure": {"cell": {"a": 5.889, "b": 6.069, "c": 10.254, "beta": 124.73}, "sites": [["Sr", "4e", 0.2606, 0.0467, 0.7475], ["La", "2a", 0, 0, 0], ["Ta", "2d", 0.5, 0, 0.5], ["O", "4e", 0.1748, 0.0415, 0.2751], ["O", "4e", 0.2741, 0.6826, 0.048], ["O", "4e", 0.3829, 0.2286, 0.0601]], "relaxed_in": "r²SCAN", "starting_structure": "a calculated one from the Alexandria database"}, "ground_state": {"method": "r²SCAN", "program": "dft", "energy_above_hull_meV_per_atom": 5, "magnetic_order": "none"}, "notes_on_the_results": {"notes": ["The second strongest line, at 293 cm⁻¹, is 90% as strong as the strongest, so a small error could make them change places.", "The Born charges, as means over directions and each element's atoms, are 2.46 for Sr, 4.58 for La, 6.79 for Ta and −2.71 for O. A line's dipole needn't follow from the mean Born charges, since their principal values run from −4.54 to −1.70 for O."]}, "run_times": {"this_property": ["r²SCAN DFPT Γ-point phonons, permittivity and Born charges with their ground state (20 atoms, 36 k-points, further k-points of its own for the field's response): 69 s on 16 vCPUs (Intel Xeon)."]}}